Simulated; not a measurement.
{"formula": "LaMg2Al9", "space_group": "R-3m", "property": "surface energy and work function", "of": {"face": "(0 0 0 1)", "termination": "half a plane of Al, with Mg at 0.58 Å beneath it as cut"}, "method": {"name": "r²SCAN on a slab", "program": "dft", "known_error": "In our r²SCAN tests, work functions were 0.2 eV too low on average and up to 0.7 (37 faces of 16 crystals), and five elements' mean surface energies within 21% of measurement; compounds' are untested."}, "notes": ["The surface stress is rough: in our test on one face of a metal, it went from 0.8 to 1.9 N/m with the mesh and the thickness.", "The cut leaves half of one plane on each side, and a face that ends in a whole plane can have very different values.", "The cut breaks 34.0 Mg–Al (3.14 to 3.25 Å), 11.3 Al–Al (2.68 Å) and 11.3 Mg–Mg (3.40 Å) bonds per nm², for the two new faces together.", "The slab is bare and stoichiometric. A learned potential (PET-OMat) chose its cut and starting positions, from which r²SCAN relaxed it. A reconstruction may have been missed, and no other thickness was tried."], "structure": {"cell": {"a": 5.53, "c": 26.062}, "sites": [["La", "3a", 0, 0, 0], ["Mg", "6c", 0, 0, 0.1443], ["Al", "3b", 0, 0, 0.5], ["Al", "6c", 0, 0, 0.3349], ["Al", "18h", 0.1644, 0.8356, 0.2487]], "relaxed_in": "r²SCAN", "starting_structure": "a calculated one from the Alexandria database", "slab": {"atoms": 48, "thickness_A": 17.4, "surface_cell": {"a": 5.53, "b": 9.58, "gamma": 90.0}}}, "values": {"surface_energy_J_per_m2": 1.02, "work_function_eV": 4.0, "tensile_surface_stress_averaged_over_directions_N_per_m": 0.5, "outer_atoms_move_out_from_slab_middle_A": {"Al": -0.01}}, "ground_state": {"method": "r²SCAN", "program": "dft", "energy_above_hull_meV_per_atom": 22, "magnetic_order": "none"}, "notes_on_the_results": {"notes": ["Another cut of this face gives 0.83 J/m², as the mean of its two sides.", "Another cut of this face gives 0.93 J/m², as the mean of its two sides."]}, "run_times": {"this_property": ["The learned potential PET-OMat, first guess at the structure, which DFT may not use (12 atoms): 6 s on 4 vCPUs (AMD EPYC).", "The learned potential PET-OMat, screening and relaxations of candidate slabs, 4 runs (at most 112 atoms): from 36 s (1 face) to 4.9 min (12 faces) on 16 vCPUs, summing to 7.8 min.", "r²SCAN relaxation in a fixed cell, 6 runs (cell with vacuum): from 10 s (24 atoms, 49 k-points, 4 steps) to 89 s (72 atoms, 16 k-points, 5 steps) on 16 vCPUs, summing to 3.9 min.", "r²SCAN single point, 11 runs: from 12 s (12 atoms, 840 k-points) to 77 s (48 atoms, 60 k-points, cell with vacuum) on 16 vCPUs, summing to 6.1 min.", "Together these used 4.8 vCPU-hours.", "These runs were for 6 cuts of its faces together."]}}